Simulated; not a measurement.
{"material": "AlN with In on 8.33% of the cation sites, with the dopants in quasi-random arrangement 3, stress-free", "series": ["AlN with 4 In on cation sites, in a cell of 48 formula units, stress-free: the dopants' arrangement changes", "AlN with 4 X on cation sites, in a cell of 48 formula units, with the dopants in quasi-random arrangement 3, stress-free: the element X changes", "AlN with n In on cation sites, in a cell of 48 formula units, with the dopants in quasi-random arrangement 3, stress-free: the number n changes"], "method": "Plane-wave PAW DFT in our DFT code, with static nuclei, in a neutral periodic cell of 48 formula units, Al44In4N48. Structures were searched with the learned potential PET-MAD, which also proposed the steps, and relaxed on r²SCAN+rVV10's forces at the k-point (¼, ¼, ¼). Values in r²SCAN, PBEsol and LDA are each relaxed again in that functional, on its own lattice, and HSE06's are single points on the r²SCAN+rVV10 structures. Energies, gaps and charges are taken on four k-points that include Γ, after a search for lower electronic states, which also tries spin in the main method, and in the others if the gap is narrow. A gap is between the last filled and the first empty level there, a defect's included. The smooth cutoff is centred at 570 eV, or 510 eV in HSE06. The cell's size and c/a are free, and it keeps its hexagonal shape. The cations are in one fixed quasi-random arrangement. Coordinations are Hoppe's effective ones, with their weighted bond lengths. The dopants' and vacancies' sites aren't searched again in the reversed state, so it can differ in energy. Uniform reversal is a climbing elastic band on which the columns of atoms along c are held in step. The atoms are otherwise free. A barrier is its top over the starting state. That top wasn't tested for a second unstable direction, so a lower way may lie beside it. The polarisation is half the charge that a reversal moves along c, by Berry phases. Those phases, and the images' and the reversed state's energies, are at (¼, ¼, ¼). The steepest slope is the field along c at which the band's own path would run downhill throughout. Nothing is relaxed in a field, so it only estimates the intrinsic coercive field. Real films switch by nuclei and moving walls, at lower fields. The free path holds no atoms, and its barrier depends on the cell's size. It was searched with PET-MAD, on which its way between the saddles rests. The other methods have only the saddle that is highest in the main one.", "known_errors": ["The checks against measurements give mean differences, for r²SCAN+rVV10 unless another method is named. Our marks were set beforehand. A value's is in brackets, and changes between compositions or stresses have to be within 50% of their size, with 80% going the right way.", "The polarisation, against the remanent one of AlScN, AlBN, AlYN, AlGdN, GaScN and ZnMgO films: 7% off on 15 values (mark 10%); the changes are 37% off; 6 of 6 go the right way. This met our marks.", "The steepest slope of a uniform reversal's energy against its polarisation, in stress-free cells, against alloy films' coercive fields: 4.0 times as large on 9 values (mark 50%). This missed our marks. In clamped AlScN it's 6 times. Films switch by nuclei and moving walls.", "That slope's relative changes, against those of coercive fields: the changes are 39% off; 12 of 14 go the right way. This met our marks.", "Barriers have no measured values. Other dopants weren't checked, nor the effects of vacancies.", "VASP's r²SCAN+rVV10 differs by 1% on 6 barriers (of 228 meV per formula unit on average).", "In undoped crystals, on 24 barriers (of 409 meV per formula unit on average), the differences from the RPA are 3% for r²SCAN+rVV10, 4% for r²SCAN, 8% for PBEsol, 4% for LDA and 2% for HSE06.", "The free path is searched twice, the second time harder, and the lower sound one is kept. ", "Our DFT code warns that the Berry phases' mesh is coarse, but 2×2×4 k-points changed 7 polarisations by 0.2% at most.", "Another quasi-random arrangement of the dopants changed 12 uniform barriers by 4% on average, and 19 meV per formula unit at most."], "starting_state": {"r²SCAN+rVV10": {"a_A": 3.138, "c_A": 5.038, "c_over_a": 1.606, "mean_u": 0.381, "least_and_most_buckling_of_a_column_A": [0.5, 0.65], "volume_per_cation_site_A3": 21.48, "by_element": {"Al": {"coordination": 4.0, "bond_A": 1.895, "bader_charge_e": 2.5}, "In": {"coordination": 4.0, "bond_A": 2.102, "bader_charge_e": 1.55}, "N": {"coordination": 3.9, "bond_A": 1.903, "bader_charge_e": -2.42}}}, "gap_eV": {"r²SCAN+rVV10": 4.01, "HSE06": 4.79}}, "uniform_reversal": {"by the layered hexagonal structure": {"motion": "Each buckled layer flattens, and buckles the other way.", "barrier_meV_per_formula_unit": {"r²SCAN+rVV10": 267.4, "r²SCAN": 277.2, "PBEsol": 235.3, "LDA": 236.5, "HSE06": 266.7}, "polarisation_uC_per_cm2": {"r²SCAN+rVV10": 132.7, "r²SCAN": 132.4, "PBEsol": 131.9, "LDA": 134.1}, "steepest_slope_as_a_field_there_and_back_MV_per_cm": {"r²SCAN+rVV10": [33.7, 33.9], "r²SCAN": [34.4, 34.6], "PBEsol": [29.6, 30.0], "LDA": [30.6, 30.7]}, "reversed_state's_energy_meV_per_formula_unit": {"r²SCAN+rVV10": -0.3, "r²SCAN": -0.3, "PBEsol": -0.3, "LDA": -0.3}, "r²SCAN+rVV10": {"anions'_mean_travel_against_the_cations_A": 1.199, "effective_charge_of_an_anion_over_that_travel_e": -2.97, "images": {"charge_switched_uC_per_cm2": [0.0, 8.2, 19.3, 35.9, 59.7, 91.8, 133.8, 175.4, 207.5, 230.4, 246.2, 257.3, 265.5], "energy_meV_per_formula_unit": [0.0, 19.5, 68.2, 139.7, 214.6, 261.5, 267.7, 260.6, 210.8, 136.8, 68.1, 19.3, -0.3], "largest_force_left_eV_per_A": 0.04}}, "top": {"r²SCAN+rVV10": {"a_A": 3.323, "c_A": 4.23, "c_over_a": 1.273, "mean_u": 0.5009, "least_and_most_buckling_of_a_column_A": [-0.01, 0.0], "volume_per_cation_site_A3": 20.23, "by_element": {"Al": {"coordination": 4.6, "bond_A": 1.95, "bader_charge_e": 2.52}, "In": {"coordination": 4.8, "bond_A": 2.133, "bader_charge_e": 1.66}, "N": {"coordination": 4.5, "bond_A": 1.96, "bader_charge_e": -2.45}}}, "gap_eV": {"r²SCAN+rVV10": 3.25, "HSE06": 4.02}}}}, "lowest_free_path_found": {"search": "PET-MAD relaxed 10 paths, towards 1 reversed state. The one that was kept, by its r²SCAN+rVV10 top, began as the route by the layered hexagonal structure, taken by single columns. It has 20 high summits in PET-MAD, of which r²SCAN+rVV10 refined 1.", "barrier_meV_per_formula_unit": {"r²SCAN+rVV10": 89.8, "r²SCAN": 85.7, "PBEsol": 88.3, "LDA": 92.1, "HSE06": 86.1}, "r²SCAN+rVV10": {"barrier_eV_per_cell": 4.31, "barrier_over_the_lowest_uniform_one": 0.34, "columns_at_the_top": {"under a fifth of the way": 8, "on their way": 1, "over four fifths of the way": 15}}, "top": {"r²SCAN+rVV10": {"a_A": 3.147, "c_A": 5.114, "c_over_a": 1.625, "mean_u": 0.5361, "least_and_most_buckling_of_a_column_A": [-0.67, 0.66], "volume_per_cation_site_A3": 21.93, "by_element": {"Al": {"coordination": 3.9, "bond_A": 1.89, "bader_charge_e": 2.5}, "In": {"coordination": 4.0, "bond_A": 2.104, "bader_charge_e": 1.57}, "N": {"coordination": 3.8, "bond_A": 1.898, "bader_charge_e": -2.42}}}, "gap_eV": {"r²SCAN+rVV10": 3.35, "HSE06": 4.11}}}, "changes": {"from": "AlN with In on 8.33% of the cation sites, stress-free", "the barrier to uniform reversal by the layered hexagonal structure, in meV per formula unit": {"r²SCAN+rVV10": 1.0, "r²SCAN": 1.1, "PBEsol": 1.6, "LDA": 0.7, "HSE06": 1.0, "methods_agree_on_the_sign": "too close to tell"}, "the barrier on the lowest free path found, in meV per formula unit": {"r²SCAN+rVV10": -3.0, "r²SCAN": -3.0, "PBEsol": -2.5, "LDA": -2.6, "HSE06": -2.8, "methods_agree_on_the_sign": "yes"}, "the polarisation that reverses by the layered hexagonal structure, in μC/cm²": {"r²SCAN+rVV10": 0.2, "r²SCAN": 0.1, "PBEsol": 0.2, "LDA": 0.2, "methods_agree_on_the_sign": "too close to tell"}}, "r²SCAN+rVV10_structure_at_the_top_by_the_layered_hexagonal_structure": {"cell_A": [[9.97, 0.0, 0.0], [0.0, 11.512, 0.0], [0.0, 0.0, 8.461]], "fractional_positions": {"Al": "0.9983 0.0027 0.9640; 0.1643 0.2506 0.9686; 0.9961 0.1707 0.2202; 0.1632 0.4132 0.2197; 0.9934 0.0029 0.4766; 0.1635 0.2532 0.4712; 0.9985 0.1691 0.7200; 0.1640 0.4154 0.7203; 0.9994 0.4983 0.9685; 0.1629 0.7465 0.9611; 0.9939 0.6611 0.2202; 0.9983 0.4983 0.4717; 0.1609 0.7444 0.4794; 0.9973 0.6629 0.7203; 0.1628 0.9163 0.7229; 0.3342 0.0026 0.9649; 0.5010 0.2553 0.9686; 0.3360 0.1756 0.2145; 0.5033 0.4153 0.2200; 0.5023 0.2552 0.4711; 0.3337 0.1731 0.7244; 0.5021 0.4174 0.7199; 0.3321 0.4947 0.9639; 0.5018 0.7460 0.9626; 0.5065 0.9164 0.2202; 0.3325 0.4944 0.4761; 0.5052 0.7461 0.4772; 0.3334 0.6635 0.7200; 0.5014 0.9141 0.7193; 0.8347 0.2548 0.9691; 0.6683 0.1709 0.2252; 0.8323 0.4175 0.2204; 0.6703 0.0004 0.4716; 0.8340 0.2525 0.4711; 0.6676 0.1709 0.7151; 0.8329 0.4172 0.7198; 0.6675 0.5000 0.9687; 0.8355 0.7459 0.9679; 0.6710 0.6657 0.2202; 0.8332 0.9139 0.2254; 0.6680 0.5000 0.4714; 0.8336 0.7475 0.4725; 0.6690 0.6645 0.7200; 0.8350 0.9138 0.7157", "In": "0.1632 0.9197 0.2184; 0.3344 0.0042 0.4716; 0.3369 0.6614 0.2202; 0.6693 0.0020 0.9697", "N": "0.9828 0.0104 0.2218; 0.1635 0.2486 0.2181; 0.9996 0.1689 0.4729; 0.1631 0.4170 0.4718; 0.9959 0.0036 0.7201; 0.1647 0.2504 0.7224; 0.9978 0.1686 0.9683; 0.1644 0.4161 0.9690; 0.9986 0.4973 0.2205; 0.1520 0.7411 0.2194; 0.9969 0.6622 0.4742; 0.1507 0.9094 0.4861; 0.9988 0.4977 0.7206; 0.1637 0.7466 0.7223; 0.9980 0.6622 0.9671; 0.1647 0.9171 0.9563; 0.3500 0.0104 0.2062; 0.5037 0.2524 0.2205; 0.3331 0.1860 0.4705; 0.5031 0.4194 0.4727; 0.3346 0.0041 0.7311; 0.5016 0.2521 0.7201; 0.3341 0.1727 0.9690; 0.5009 0.4194 0.9681; 0.3330 0.4805 0.2217; 0.5158 0.7550 0.2205; 0.3333 0.6644 0.4847; 0.5131 0.9084 0.4745; 0.3323 0.4948 0.7192; 0.5028 0.7469 0.7200; 0.3331 0.6626 0.9561; 0.4889 0.9078 0.9658; 0.6694 0.0024 0.2333; 0.8333 0.2535 0.2228; 0.6671 0.1697 0.4709; 0.8324 0.4175 0.4707; 0.6688 0.0021 0.7087; 0.8336 0.2524 0.7183; 0.6679 0.1831 0.9703; 0.8336 0.4184 0.9704; 0.6669 0.5004 0.2195; 0.8339 0.7481 0.2227; 0.6692 0.6636 0.4725; 0.8341 0.9136 0.4725; 0.6679 0.4995 0.7215; 0.8332 0.7482 0.7187; 0.6688 0.6653 0.9685; 0.8479 0.9068 0.9695"}}, "run_times": ["one route's r²SCAN+rVV10 relaxations and elastic bands in our DFT code, with starts and steps from PET-MAD (96 atoms): 1,079 s on 8 vCPUs (Intel Xeon).", "a search for paths with PET-MAD, and its r²SCAN+rVV10 saddles in our DFT code, 2 runs (96 atoms): 3,253 to 3,826 s each on 16 vCPUs (AMD EPYC, Intel Xeon).", "r²SCAN+rVV10 single points in our DFT code, with a search for lower electronic states and Bader charges (96 atoms): 466 s on 8 vCPUs (Intel Xeon).", "the phases, bands and saddle relaxed again in r²SCAN, in our DFT code, with steps from PET-MAD (96 atoms): 473 s on 8 vCPUs (Intel Xeon).", "r²SCAN single points in our DFT code, with a search for lower electronic states (96 atoms): 99 s on 8 vCPUs (Intel Xeon).", "the phases, bands and saddle relaxed again in PBEsol, in our DFT code, with steps from PET-MAD (96 atoms): 349 s on 8 vCPUs (Intel Xeon).", "PBEsol single points in our DFT code, with a search for lower electronic states (96 atoms): 54 s on 8 vCPUs (Intel Xeon).", "the phases, bands and saddle relaxed again in LDA, in our DFT code, with steps from PET-MAD (96 atoms): 647 s on 8 vCPUs (Intel Xeon).", "LDA single points in our DFT code, with a search for lower electronic states (96 atoms): 68 s on 8 vCPUs (Intel Xeon).", "HSE06 single points in our DFT code, with a search for lower electronic states (96 atoms): 568 s on 16 vCPUs (AMD EPYC).", "r²SCAN+rVV10 single points in our DFT code, with a search for lower electronic states and Berry phases (96 atoms): 138 s on 8 vCPUs (Intel Xeon).", "r²SCAN single points in our DFT code, with a search for lower electronic states and Berry phases (96 atoms): 124 s on 8 vCPUs (Intel Xeon).", "PBEsol single points in our DFT code, with a search for lower electronic states and Berry phases (96 atoms): 93 s on 8 vCPUs (AMD EPYC).", "LDA single points in our DFT code, with a search for lower electronic states and Berry phases (96 atoms): 161 s on 8 vCPUs (Intel Xeon)."]}